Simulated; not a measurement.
{"material": "amorphous Sn₇₈In₁₇Si₅ oxide", "nominal_atomic_percent": {"In": 5.83, "O": 65.69, "Si": 1.72, "Sn": 26.76}, "how_its_cells_were_made": "The learned potential PET-MAD-S 1.6 cooled 6 melts of about 101 atoms (starting temperature 3400 to 3800 K) at 74 to 83 K/ps, with its pressure corrected to DFT's, to 45% of their starting temperature, and then to 300 K in a few ps. VASP, in r²SCAN+rVV10 without spin, then relaxed each glass's atoms and volume at 0 K. Springs kept the hot anions from pairing. So fast a quench leaves more disorder than a real glass has, and the composition may really crystallise or unmix.", "cell": "Number 4 of 6. One cell's values scatter about the glass's.", "atoms_in_the_cell": {"In": 6, "O": 67, "Si": 2, "Sn": 27}, "structure": {"method": "A learned potential's quench, last relaxed in r²SCAN+rVV10 by our DFT code.", "cubic_cell_side_angstrom": 10.966, "positions_angstrom": {"In": [[10.61, 5.48, 2.11], [5.22, 9.29, 0.72], [3.66, 6.22, 8.22], [10.36, 8.44, 4.73], [10.81, 5.08, 5.37], [7.17, 9.55, 3.83]], "O": [[0.75, 6.46, 3.83], [4.58, 2.4, 10.07], [2.71, 8.21, 3.55], [8.57, 4.87, 8.73], [1.09, 3.65, 10.35], [2.45, 4.11, 7.93], [10.24, 1.14, 0.8], [0.79, 3.69, 2.25], [0.49, 5.69, 8.84], [7.0, 3.08, 0.07], [3.25, 3.12, 1.31], [9.43, 5.31, 3.79], [3.42, 2.34, 4.26], [6.32, 0.1, 5.07], [8.54, 1.7, 9.47], [7.46, 8.86, 5.9], [4.96, 5.82, 6.69], [8.89, 9.38, 10.87], [5.46, 4.99, 1.14], [8.36, 0.39, 2.69], [6.75, 7.23, 8.01], [1.54, 1.26, 6.81], [6.87, 9.11, 1.84], [7.87, 6.78, 10.61], [3.3, 5.62, 3.3], [5.68, 7.8, 4.09], [4.56, 2.3, 6.54], [5.3, 5.05, 9.24], [4.12, 10.51, 10.31], [8.01, 3.51, 2.45], [4.35, 7.48, 1.33], [1.67, 4.07, 5.1], [0.31, 0.02, 9.16], [6.3, 9.19, 9.88], [8.91, 8.42, 3.29], [10.2, 7.08, 0.82], [2.33, 1.12, 10.8], [6.16, 0.3, 8.04], [9.73, 7.59, 8.8], [3.98, 7.95, 9.46], [9.5, 4.57, 0.44], [8.62, 10.01, 8.3], [6.27, 0.69, 0.3], [0.69, 9.45, 6.46], [4.13, 10.63, 2.07], [4.74, 8.83, 6.71], [9.26, 3.89, 5.98], [10.75, 1.64, 4.42], [7.41, 6.38, 2.16], [2.89, 5.62, 10.19], [0.34, 9.74, 3.26], [2.99, 10.26, 8.03], [5.49, 1.84, 2.6], [10.5, 6.97, 6.21], [7.17, 2.58, 5.01], [6.93, 3.09, 7.88], [2.85, 10.57, 4.74], [10.97, 3.21, 8.02], [9.4, 10.31, 5.3], [2.33, 7.4, 6.95], [2.1, 9.32, 0.79], [7.43, 5.76, 5.98], [1.33, 8.32, 9.55], [1.69, 6.54, 1.53], [9.16, 1.23, 6.96], [5.87, 4.8, 3.9], [1.44, 0.99, 2.35]], "Si": [[1.06, 4.11, 8.81], [2.14, 6.8, 3.07]], "Sn": [[4.21, 1.23, 0.8], [2.68, 2.76, 6.31], [7.51, 4.8, 0.92], [9.01, 3.06, 7.78], [6.11, 7.38, 6.0], [8.48, 7.99, 1.4], [1.02, 2.26, 0.77], [2.02, 10.3, 9.88], [2.33, 10.09, 2.82], [5.38, 1.9, 4.72], [7.28, 1.79, 1.75], [6.69, 5.15, 7.82], [7.77, 4.37, 4.46], [0.51, 7.72, 7.79], [7.92, 8.34, 9.19], [9.75, 5.98, 10.0], [10.37, 0.53, 2.86], [6.47, 1.82, 9.44], [4.86, 9.66, 8.58], [9.53, 0.06, 9.97], [2.67, 7.48, 0.04], [2.78, 9.31, 6.22], [5.36, 6.32, 2.75], [2.54, 3.72, 3.23], [10.86, 0.54, 6.07], [4.24, 4.27, 10.74], [7.72, 10.77, 6.61]]}}, "density": {"method": "The volume that VASP's r²SCAN+rVV10 gave after the learned potential's quench.", "known_error": "It was 4% from the measured density (root mean square) in 45 oxide glasses and dense films.", "g_per_cm3": 6.32}, "thermal_conductivity": {"method": "Calculated by the harmonic theory of Allen and Feldman, in r²SCAN+rVV10 without spin, by our plane-wave PAW DFT code. That relaxed the cell's atoms again at its volume, to 0.003 eV/Å, and found its force constants by perturbation theory, at 500 eV and Γ. They were interpolated to 4×4×4 wavevectors, with the long-ranged forces of the Born charges. A mode's diffusivity sums its couplings to the others by the heat flux, and we gave that sum's delta function a Gaussian's standard deviation of 1.1 meV, which is four spacings of the lower half of the modes. The modes have Bose–Einstein statistics, and the structure is frozen at every temperature. Anharmonicity, the long free paths of sound waves, any electrons' heat and a film's interfaces are left out.", "known_error": "It usually reads low, and it failed its check on films. For about 55 bulk oxide glasses at room temperature, it gave a median 0.8 of the measured value, and 0.65 to 1.1 for eight in ten. About a quarter of those were measured as diffusivities, which we multiplied by our own heat capacities. For 19 oxide and nitride films the median was 0.8 too, but that range was 0.5 to 1.6, and it predicted the changes between one laboratory's films no better than assuming none. In–Zn and In–Ga–Zn oxides read 0.45 to 0.75, and no oxide of Hf or Zr could be checked. Other temperatures are nearly unchecked, and the cold values can be much lower still, as Si₃N₄'s was at 100 K.", "at_300_k_w_per_m_k": 0.733, "along_x_y_and_z_at_300_k_w_per_m_k": [0.754, 0.66, 0.785], "by_temperature_w_per_m_k": {"100 K": 0.405, "150 K": 0.537, "200 K": 0.627, "250 K": 0.69, "300 K": 0.733, "400 K": 0.786, "500 K": 0.815, "600 K": 0.832}}, "dielectric_response": {"method": "Perturbation theory in r²SCAN+rVV10 by our DFT code, on a shifted 2×2×2 mesh, with the ions' part from the harmonic modes at Γ. One soft mode can dominate that part in a cell.", "known_error": "These weren't themselves checked against measurements. In 356 oxide cells both constants were a median 2% above those of a method in VASP, whose static constant erred by about 25% against measured oxides. That one was 1.6 to 1.8 times too high for five of nine films with much La or Zr, and only 0.4 to 0.6 of the four highest measured constants, those of Nb₂O₅, SrTa₂O₆, LaLuO₃ and a bismuth borate.", "electronic_dielectric_constant": 4.18, "static_dielectric_constant": 12.9, "mean_born_charges_e": {"In": 3.37, "O": -2.04, "Si": 3.41, "Sn": 4.05}}, "run_times": ["r²SCAN+rVV10 relaxation, perturbation theory with a field and Allen–Feldman sums in our DFT code (102 atoms): 849 s on 16 vCPUs (AMD EPYC)."]}